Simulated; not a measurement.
{"material": "amorphous Sc₀.₉Hf₀.₁O₁.₅₅ on monolayer MoS₂", "family": "amorphous insulators on monolayer channels", "design": {"channel": "MoS2", "host": "Sc", "guest": "Hf", "share": 0.1, "nitrogen": 0}, "what": "band alignment of amorphous Sc₀.₉Hf₀.₁O₁.₅₅ and monolayer MoS₂, as the mean of 14 stacks", "method": "A stack is periodic, with one perfect trigonal prismatic sheet of 12 formula units between the two faces of a film of the insulator. The film was melted and quenched alone by the learned potential PET-MAD, with every mass set to 25 u, and four hydrogens on each face, which extra anions balance (two H₂O in an oxide). Restraints kept it within 21 Å, the anions apart, and each hydrogen on an anion near its face. That potential, with D3's dispersion, laid the sheet on the film and set the stack's height. Then r²SCAN+rVV10 relaxed its atoms for up to about eight steps at Γ, and r²SCAN at one other k-point lined up the sheet and the film's middle by the potentials at their atoms. The insulator's edges are medians over 6 cells of the glass alone, which PET-MAD quenched and r²SCAN relaxed. They are from PBE0 with 1/ε∞ of exact exchange, in one snapshot of PET-MAD's zero-point and 300 K vibrations. The sheet is cut from the 2H crystal, as r²SCAN+rVV10 relaxes that. Its edges are the free sheet's in HSE06, each moved as spin–orbit coupling moves r²SCAN's. The code is our DFT code, but for the crystal, the spin–orbit shifts and the glass's ε∞, which are VASP's. VASP is version 6.6.1, in our patched build r9 for the channel, and our patched build r10 for the permittivity. Stacks and cells of the glass are tested by their structures, with limits of our own, and those that fail are left out of the means. A stack fails if its film flew apart in the melt, if its film is polarised, if it holds a molecule of N₂, or if it partly crystallised. A cell of the glass fails for either of the last two reasons, and also counts as partly crystallised if neighbouring cations' bond-order vectors q₆ overlap by over 0.5 on average. One with a bond between two anions is also run in r²SCAN on 2×2×2 k-points, and fails unless it has a gap of at least 0.5 eV there. Any that fail several tests are counted under only one. The method's own check against measurements was made without these tests. A film counts as polarised if its ions' formal charges, such as −2 for O, add up to a dipole of over 15 e Å, or if its potential varies by over 1 eV with depth. That potential is r²SCAN's at the atoms, less the bulk glass's, averaged over each of six layers 3 Å deep, and without the part that the two surfaces share in the median of this design's films. PET-MAD gives forces in two ways, as the gradient of its energy and by a quicker direct prediction, which needn't agree with it. The glass alone was quenched with the gradient. The stacks, and the glasses in the method's own check against measurements, were quenched with the direct forces. The optical permittivity is from r²SCAN in VASP.", "check_against_measurements": {"summary": "This method failed its check, against 20 barriers for holes by photoemission on MoS₂ and WS₂ of one or more layers. A change of insulator was 1.31 eV off (root mean square), where 0.5 was allowed and predicting no change gives 1.28. The values were 1.0 eV off, and the worst, one each of TiO₂ and ZnO, 2.5 eV. Three changes of channel on silica were 0.95 eV off, against 0.57. Six conduction edges by internal photoemission were from 0.4 eV too low to 1.4 eV too high. These figures are from before hydrogen was tethered to the anions in the melt. The channel's gap, which the barrier for electrons subtracts, is unchecked, as are the density, the permittivity and the bonds.", "properties": {}}, "caveats": ["A stack has a gap if r²SCAN gives it over 0.3 eV at its one k-point. The others are averaged in, and the mean is unsound if they are the majority.", "By our own rule, a cell is partly crystallised if its cations' strongest Bragg peak is over half a perfect crystal's. Glassy ones have 0.15 to 0.4 of it, and some lie between.", "The hybrid's gaps of these glasses can miss those of real films by about 2 eV either way. Silica's is 9.9 eV against a measured 8.9 (Afanas'ev and Stesmans, 2000).", "The quick quench leaves defects in some films, such as molecules of water, or silicon with under four anions."], "caution": "Some of these results are doubtful; see the notes after them.", "percent_of_stacks_with_a_gap": 100.0, "channel_gap_ev": 2.088, "values": {"electron_barrier_ev": 2.904, "hole_barrier_ev": 0.867, "insulator_gap_ev": 5.86, "density_g_cm3": 4.372, "optical_permittivity": 4.214}, "standard_errors_of_sampling": {"electron_barrier_ev": 0.111, "hole_barrier_ev": 0.071, "insulator_gap_ev": 0.117, "density_g_cm3": 0.038, "optical_permittivity": 0.033}, "standard_deviation_between_stacks_ev": 0.17, "with_the_glass_edges_from": {"r2scan": {"electron_barrier_ev": 2.241, "hole_barrier_ev": -0.018}, "hse06": {"electron_barrier_ev": 2.788, "hole_barrier_ev": 0.656}, "dielectric_dependent_pbe0_at_rest": {"electron_barrier_ev": 3.105, "hole_barrier_ev": 0.97}}, "tests_of_the_structures": {"stacks": {"calculated": 16, "passed": 14, "partly_crystallised": 2}, "cells_of_the_glass": {"calculated": 6, "passed": 6}}, "estimate_for_four_sheets": {"how": "No such stack was calculated. Four free sheets' edges are placed by the potentials at their outermost sheet's atoms, in the monolayer's line-up. They are from a 6×6 k-mesh, which can widen the gap by about 0.1 eV.", "electron_barrier_ev": 2.912, "hole_barrier_ev": 1.407, "channel_gap_ev": 1.541}, "definitions": "The barrier for holes is the channel's valence edge less the insulator's, and that for electrons is the insulator's conduction edge less the channel's. By our own rule, the glass's valence edge passes over one filled level for every 20 anions, which in oxides usually puts it 0.2 to 0.7 eV under the highest, and with nitrogen can put it further. Its conduction edge passes over up to as many empty levels that are spread over fewer than ten atoms.", "notes_on_the_results": {"caveats": ["The barriers rest on the dipoles of the film's faces, which the potential and the assumed amount of hydrogen set, and the standard errors leave that out. The potential feels no long-range field, and nothing keeps a film unpolarised. So a stack's barriers are for the film's middle, between faces whose own can differ by up to 1 eV in the stacks that count. An insulator that is grown on a sheet may meet it quite differently, and its screening of the sheet's gap isn't included."]}, "run_times": ["r²SCAN and HSE06 on the channel in our DFT code, 2 runs (3 to 12 atoms): 8 to 30 s each on 16 vCPUs (AMD EPYC, Intel Xeon).", "melt and quench of the film with PET-MAD, 16 runs (132 atoms): 2,021 to 2,594 s each on 4 vCPUs (AMD EPYC).", "relaxation of the sheet on the film with PET-MAD and D3, 16 runs (168 atoms): 514 to 681 s each on 4 vCPUs (AMD EPYC).", "r²SCAN+rVV10 relaxation of the stack in our DFT code, 16 runs (168 atoms): 72 to 140 s each on 16 vCPUs (AMD EPYC, Intel Xeon).", "melt, quench and vibrations of the glass with PET-MAD, on its energy's gradient, 6 runs (102 atoms): 3,216 to 3,422 s each on 4 vCPUs (AMD EPYC).", "r²SCAN relaxation of the glass in our DFT code, 6 runs (102 atoms): 99 to 364 s each on 16 vCPUs (AMD EPYC, Intel Xeon).", "levels of the glass in our DFT code, once with HSE06 and twice with dielectric-dependent PBE0, 6 runs (102 atoms): 212 to 529 s each on 16 vCPUs (AMD EPYC, Intel Xeon)."]}